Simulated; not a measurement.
{"formula": "Sn5F12", "space_group": "P2_1/c", "property": "Mössbauer parameters", "of": {"nucleus": "119Sn"}, "method": {"name": "r²SCAN", "program": "dft", "known_error": "In our tests its isomer shifts missed 27 measured ones by 0.12 mm/s on average, and its splittings were typically a quarter off, and too large for tin(II)."}, "notes": ["The parameters are for atoms at rest. Velocities are for the γ ray of 23.87 keV. The splitting has the sign of eQVzz, for the excited level's tabulated quadrupole moment Q of −132 mb (Stone, IAEA, INDC(NDS)-0833, 2021). A site's number counts its element's sites in the structure's order.", "The isomer shift is against CaSnO₃ or SnO₂, from the density at the nucleus by a straight line that is fitted to the measured shifts of 27 sites. How well it ranks similar crystals hasn't been tested.", "Spin–orbit coupling is left out, which can move the gradients at and beside Sn. In our tests it moved some heavy elements' by next to nothing, and Bi's in Bi₂Se₃ by over half.", "The remaining notes are on the crystal's structure and ground state.", "The gap of a halide in r²SCAN is typically 25 to 35% too narrow, by our tests."], "values": {"sites": {"Sn1": {"isomer_shift_mm_per_s": -0.22, "quadrupole_splitting_mm_per_s": 0.69, "Vzz_1e21_V_per_m2": -8.08, "asymmetry": 0.47, "Vzz_axis": "towards a neighbouring F"}, "Sn2": {"isomer_shift_mm_per_s": 3.78, "quadrupole_splitting_mm_per_s": 1.73, "Vzz_1e21_V_per_m2": -20.8, "asymmetry": 0.15, "Vzz_axis": "at 35° to its shortest bond (to F)"}, "Sn3": {"isomer_shift_mm_per_s": 3.69, "quadrupole_splitting_mm_per_s": 1.71, "Vzz_1e21_V_per_m2": -20.5, "asymmetry": 0.17, "Vzz_axis": "at 38° to its shortest bond (to F)"}}, "mean_isomer_shift_mm_per_s": 2.94}, "structure": {"cell": {"a": 8.947, "b": 7.901, "c": 8.061, "beta": 95.1}, "sites": [["Sn", "2a", 0, 0, 0], ["Sn", "4e", 0.2017, 0.0561, 0.5977], ["Sn", "4e", 0.4096, 0.6285, 0.6722], ["F", "4e", 0.0613, 0.1352, 0.1958], ["F", "4e", 0.1407, 0.6805, 0.5892], ["F", "4e", 0.1709, 0.0984, 0.8884], ["F", "4e", 0.3384, 0.555, 0.8995], ["F", "4e", 0.3546, 0.6175, 0.2352], ["F", "4e", 0.3892, 0.2109, 0.6612]], "relaxed_in": "r²SCAN", "starting_structure": "a guess, made by putting other elements into another crystal's structure, and relaxing or resizing it with learned potentials"}, "ground_state": {"method": "r²SCAN", "program": "dft", "energy_above_hull_meV_per_atom": 8, "magnetic_order": "none"}, "notes_on_the_results": {"notes": ["By Löwdin's projections, Sn1's valence shell holds 0.73 s and 1.24 p electrons, of which the p orbital along the axis of Vzz holds 0.41 electrons, and the two across it 0.41 each on average; Sn2's valence shell holds 1.80 s and 1.03 p electrons, of which the p orbital along the axis of Vzz holds 0.48 electrons, and the two across it 0.28 each on average; Sn3's valence shell holds 1.80 s and 1.05 p electrons, of which the p orbital along the axis of Vzz holds 0.48 electrons, and the two across it 0.28 each on average. These counts move charge from anions to cations, so they compare only between sites with like neighbours, and to about 0.03 electron. In our tests an imbalance of under 0.2 electron followed the gradient poorly. In a few test crystals an s electron was worth about +3.6 mm/s of shift, and a p electron −0.4."]}, "run_times": {"this_property": ["r²SCAN single point with electric field gradients (34 atoms, 72 k-points): 19 s on 16 vCPUs (AMD EPYC).", "r²SCAN single point (34 atoms, 72 k-points): 30 s on 16 vCPUs (AMD EPYC).", "Together these used 13 vCPU-minutes."]}}